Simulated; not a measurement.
{"material": "A free film of α (corundum, R-3c) Al2O3 with (10-10) faces, 12 layers of cations thick, at its crystal's own lattice, with 2 × (O replaced by 2 F) on each face of the cell", "series": ["A free film of α (corundum, R-3c) Al2O3 with (10-10) faces, 12 layers of cations thick, at its crystal's own lattice, with both faces ended alike. What changes is the ending.", "A free film of α (corundum, R-3c) Al2O3 with (10-10) faces, 12 layers of cations thick, at its crystal's own lattice, with n × (O replaced by 2 F) on each face of the cell. What changes is the number n."], "method": "Plane-wave PAW DFT in VASP 6.6.1, with static nuclei and a 600 eV cutoff, on a neutral periodic film of Al48O68F8 with 14 Å of vacuum and a dipole correction. It was cut from the crystal's r²SCAN+rVV10 structure (indexed on a cell of 4.750, 4.750 and 12.963 Å at 90.0°, 90.0° and 120.0°), with a face of 4.750 × 12.963 Å at 90.0°. Energies are on a 2×1 k-mesh that is shifted off Γ. There is no vibrational energy, substrate or electrode. The learned potential PET-MAD, with an electrostatic term of ours, relaxed 1248 arrangements of a face on 3 cuts of the crystal, with the inside held, and then 96 whole films. With its steps, r²SCAN+rVV10 relaxed 10 structures, and this is the lowest that keeps the phase. The others ended +0.07, +0.12, +0.13, +0.19, +0.21, +0.25, +0.25, +0.32 and +0.44 eV from it. No larger cell was searched, and no other phase unless the film fell into it. Every atom was free, with no symmetry. The other functionals' values are single points on that structure and on its crystal's. By our own marks, a film keeps its phase if at most a twentieth of its middle layers' bonds break, as few are new, and as vectors they lie within 0.35 Å of the crystal's on average. A bond that moves by over 1.2 Å counts as broken.", "known_errors": ["We have no measured energy for this sort of ending.", "The crystals' ionisation energies in HSE06, one-shot or self-consistent, against 9 from photoemission on oxides and GaN: 7% off on average (our mark is 10%), and 3 are too large in size; the changes between them are 71% off (mark 50%), and 24 of 27 go the right way. This missed our marks.", "A search with twice the effort, from another seed, found a lower form, by over 0.02 J/m², in 3 of 34 films with an ending or moved ions that keep their phase. The largest gain was 0.09 J/m², or 8% of their mean surface energy.", "The records give the forms so found, but a film with no such start may have missed as much.", "In PBEsol, Quantum ESPRESSO's energies for each area differ from VASP's by 1.1% on average, in 82 of our bare films.", "On average over the 27 of our bare Al2O3 films that had both, one-shot HSE06 differs from self-consistent HSE06 by 0.2% in the energy for each area, +0.06 eV (+0.8%) in the ionisation energy and -0.01 eV (-0.2%) in the gap."], "thickness_at_the_crystal's_density_nm": 1.65, "r²SCAN+rVV10_phase": "Of the 144 bonds that its middle has as cut, it has broken 0, and it has made 0 new. As vectors they lie 0.02 Å from the crystal's. The coordination there is 5.8. So it keeps its phase.", "energies": {"about": "The film's energy over that of its crystal and the gases, for the area of its two faces, so it's their mean. The cell takes up 8 HF and gives off 4 H2O, as free molecules at 0 K.", "surface_energy_J_per_m2": {"r²SCAN+rVV10": 1.194, "r²SCAN": 0.98, "PBEsol": 1.022, "LDA": 1.123, "spread_as_percent_of_the_main_value": 18}, "the_compound's_usual_phase": "α (corundum, R-3c)", "the_film's_energy_over_that_phase's_crystal_and_the_gases_meV_per_cation": {"r²SCAN+rVV10": 191.2, "r²SCAN": 156.9, "PBEsol": 163.7, "LDA": 179.8}, "coverage": "3.25 × (O replaced by 2 F) per nm²", "energy_of_the_change_from_the_bare_film_eV": {"for": "each (O replaced by 2 F)", "r²SCAN+rVV10": -2.816, "r²SCAN": -2.729, "PBEsol": -2.446, "LDA": -2.834, "methods_agree_on_the_sign": "yes"}}, "r²SCAN+rVV10_stress": {"about": "The film's stress beyond its crystal's, as the mean of its two faces. It's positive where a face would shrink, and x is along the cell's first axis.", "surface_stress_N_per_m": {"xx": -0.65, "yy": -1.87, "xy": 0.0}}, "levels_eV": {"the_top's_vacuum_over_the_bottom's": {"r²SCAN+rVV10": -0.01, "r²SCAN": -0.01, "PBEsol": -0.01, "LDA": -0.01}}, "r²SCAN+rVV10_structure": {"about": "Coordinations are Hoppe's effective ones, with their weighted bond lengths. An anion's charge is Bader's, with its hydrogens'. A face's anions are those down to 1.2 Å under its outer layer of cations.", "space_group_within_0.05_A": "P2_1/c", "its_cut_leaves_two_like_faces": true, "the_crystal": {"coordination": 5.8, "bond_A": 1.899, "bader_charge_e": 2.52, "anions": ["6 O on 4 cations at 1.91 Å, -1.68 e"]}, "layers_of_cations_from_the_top": {"coordination": [4.1, 5.6, 5.8, 5.8, 5.8, 5.8, 5.8, 5.8, 5.8, 5.8, 5.6, 4.1], "bond_A": [1.776, 1.887, 1.893, 1.899, 1.899, 1.899, 1.899, 1.899, 1.899, 1.893, 1.887, 1.776], "bader_charge_e": [2.5, 2.52, 2.52, 2.52, 2.52, 2.52, 2.52, 2.52, 2.52, 2.52, 2.52, 2.5]}, "spacings_between_them_A": [1.131, 1.486, 1.324, 1.396, 1.358, 1.38, 1.358, 1.396, 1.324, 1.486, 1.131], "their_changes_from_the_crystal's_percent": [-17.5, 8.4, -3.5, 1.8, -0.9, 0.6, -0.9, 1.8, -3.5, 8.4, -17.5], "each_face's_anions_and_any_foreign_ones_inside": {"top": ["2 F on 1 cation at 1.66 Å, -0.85 e", "2 F on 2 cations at 1.82 Å, -0.88 e", "4 O on 3 cations at 1.83 Å, -1.63 e", "2 O on 4 cations at 1.90 Å, -1.68 e"], "bottom": ["2 F on 1 cation at 1.66 Å, -0.85 e", "2 F on 2 cations at 1.82 Å, -0.88 e", "4 O on 3 cations at 1.83 Å, -1.63 e", "2 O on 4 cations at 1.90 Å, -1.68 e"]}, "cell_A": [[4.75, 0.0, 0.0], [0.0, 12.963, 0.0], [0.0, 0.0, 31.8]], "fractional_positions": {"F": "0.9060 0.9207 0.7805; 0.0941 0.4208 0.7805; 0.3389 0.9135 0.7357; 0.6610 0.4135 0.7357; 0.8388 0.2531 0.2644; 0.1609 0.7531 0.2644; 0.4058 0.2464 0.2195; 0.5934 0.7465 0.2195", "O": "0.7671 0.7384 0.7410; 0.2328 0.2384 0.7410; 0.6450 0.0904 0.7322; 0.3550 0.5904 0.7322; 0.1841 0.7563 0.6984; 0.8158 0.2562 0.6984; 0.1888 0.0800 0.6923; 0.8111 0.5800 0.6923; 0.8411 0.9162 0.6906; 0.1587 0.4162 0.6906; 0.6555 0.0822 0.6535; 0.3444 0.5822 0.6535; 0.3090 0.9178 0.6509; 0.6909 0.4178 0.6508; 0.6660 0.7495 0.6489; 0.3339 0.2495 0.6489; 0.8513 0.9157 0.6109; 0.1486 0.4157 0.6109; 0.1999 0.7500 0.6082; 0.7999 0.2500 0.6082; 0.1526 0.0836 0.6038; 0.8473 0.5836 0.6038; 0.6558 0.7504 0.5688; 0.3441 0.2504 0.5688; 0.6932 0.0835 0.5647; 0.3066 0.5835 0.5647; 0.3486 0.9166 0.5612; 0.6512 0.4166 0.5612; 0.1534 0.0832 0.5250; 0.8465 0.5832 0.5250; 0.8066 0.9167 0.5214; 0.1932 0.4167 0.5214; 0.1535 0.7501 0.5182; 0.8463 0.2500 0.5182; 0.3463 0.9165 0.4819; 0.6535 0.4165 0.4819; 0.3066 0.2499 0.4788; 0.6932 0.7499 0.4788; 0.6534 0.0834 0.4752; 0.3465 0.5834 0.4752; 0.8486 0.2500 0.4389; 0.1512 0.7500 0.4389; 0.1932 0.0831 0.4354; 0.8066 0.5831 0.4354; 0.1557 0.4162 0.4314; 0.8441 0.9162 0.4314; 0.6526 0.0831 0.3964; 0.3472 0.5831 0.3964; 0.6999 0.4166 0.3919; 0.2999 0.9166 0.3919; 0.3513 0.2509 0.3893; 0.6485 0.7509 0.3892; 0.1659 0.4171 0.3512; 0.8339 0.9171 0.3512; 0.8089 0.2488 0.3493; 0.1909 0.7488 0.3493; 0.1554 0.0844 0.3466; 0.8443 0.5844 0.3466; 0.3411 0.2505 0.3095; 0.6586 0.7505 0.3095; 0.6887 0.0866 0.3078; 0.3111 0.5866 0.3078; 0.6841 0.4104 0.3017; 0.3156 0.9104 0.3017; 0.1450 0.0763 0.2680; 0.8548 0.5763 0.2680; 0.2669 0.4283 0.2591; 0.7328 0.9283 0.2591", "Al": "0.9834 0.8564 0.7370; 0.0165 0.3564 0.7370; 0.0288 0.6465 0.7276; 0.9712 0.1465 0.7276; 0.5279 0.6907 0.6981; 0.4721 0.1907 0.6981; 0.5058 0.9883 0.6954; 0.4941 0.4883 0.6953; 0.0111 0.8159 0.6510; 0.9887 0.3159 0.6510; 0.9977 0.0165 0.6490; 0.0022 0.5165 0.6490; 0.4988 0.1479 0.6086; 0.5010 0.6479 0.6086; 0.5040 0.8524 0.6082; 0.4958 0.3523 0.6082; 0.0022 0.6853 0.5649; 0.9976 0.1852 0.5649; 0.0015 0.9816 0.5640; 0.9983 0.4817 0.5640; 0.5002 0.8148 0.5219; 0.4996 0.3148 0.5219; 0.5005 0.0187 0.5216; 0.4993 0.5187 0.5216; 0.0005 0.1479 0.4785; 0.9993 0.6479 0.4785; 0.0003 0.3518 0.4782; 0.9996 0.8518 0.4782; 0.5016 0.1850 0.4361; 0.4983 0.6850 0.4361; 0.5022 0.4814 0.4352; 0.4976 0.9813 0.4352; 0.0040 0.3143 0.3920; 0.9958 0.8143 0.3920; 0.9988 0.0188 0.3916; 0.0010 0.5188 0.3916; 0.4976 0.1502 0.3511; 0.5022 0.6502 0.3511; 0.5111 0.3508 0.3492; 0.4886 0.8507 0.3491; 0.0057 0.1783 0.3048; 0.9940 0.6783 0.3048; 0.0278 0.4760 0.3020; 0.9719 0.9759 0.3020; 0.4711 0.0202 0.2725; 0.5287 0.5202 0.2725; 0.4835 0.3103 0.2631; 0.5163 0.8103 0.2631"}}, "run_times": ["a crystal's r²SCAN+rVV10 relaxation in VASP, with steps from PET-MAD (10 atoms): 409 s on 8 vCPUs (AMD EPYC).", "a search of the faces with the learned potential PET-MAD, 10 runs (120 to 124 atoms): 307 to 1,105 s each on 16 vCPUs (AMD EPYC, Intel Xeon).", "a film's r²SCAN+rVV10 relaxation in VASP, with steps from PET-MAD, 17 runs (120 to 124 atoms): 726 to 2,126 s each on 32 vCPUs (AMD EPYC, Intel Xeon).", "relaxations with the learned potential PET-MAD, 6 runs (120 to 124 atoms): 42 to 69 s each on 8 vCPUs (AMD EPYC).", "a film's single points in VASP, in r²SCAN+rVV10, r²SCAN, PBEsol and the LDA, with Bader's charges by critic2, 2 runs (120 to 124 atoms): 1,621 to 1,765 s each on 32 vCPUs (AMD EPYC).", "a crystal's single points in VASP, in r²SCAN+rVV10, r²SCAN, PBEsol and the LDA, with Bader's charges by critic2, 2 runs (10 atoms): 185 to 321 s each on 8 vCPUs (AMD EPYC).", "a molecule's r²SCAN+rVV10 relaxation in VASP, and its single points in the other functionals, 2 runs (2 to 3 atoms): 457 to 496 s each on 16 vCPUs (AMD EPYC).", "a crystal's one-shot HSE06 single point in VASP, after one in r²SCAN+rVV10 (10 atoms): 212 s on 8 vCPUs (AMD EPYC).", "a crystal's one-shot HSE06 single point in VASP, after one in r²SCAN+rVV10 (10 atoms): 375 s on 16 vCPUs (AMD EPYC)."]}